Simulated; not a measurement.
{"formula": "Ba3SrGe2", "space_group": "Ibam", "property": "relaxed structure and formation energy", "method": {"name": "r²SCAN", "program": "dft", "known_error": "On alloys and other crystals with few anions or none in our tests, it missed measured formation enthalpies by 0.05 eV per atom and volumes by 1.5% on average. Its competing phases and elements may have used one too. Put on one zero, their energies agreed within 0.13 meV per atom in nine of ten, but about one magnetic run in fifty ended in another state."}, "notes": ["A learned potential took the relaxation's first steps, and DFT finished it. No distortion of lower symmetry was looked for, except any that an order of spins or orbitals brings, so the crystal may be unstable against one.", "The hull is built from a list of measured and predicted phases of these elements, in the same method. Most of those were relaxed by a learned potential and then loosely by DFT, which in a few left the potential's cell as it was.", "A label such as Ba1 counts that element's sites, in the structure's order.", "Our list of phases has no other structure of this formula, so none was compared."], "caution": "Some of these results are doubtful; see the notes after them.", "structure": {"cell": {"a": 7.678, "b": 16.413, "c": 7.502}, "sites": [["Ba", "4a", 0, 0, 0.25], ["Ba", "8j", 0.2177, 0.311, 0], ["Sr", "4b", 0.5, 0, 0.25], ["Ge", "8j", 0.2341, 0.6165, 0]], "relaxed_in": "r²SCAN", "before_relaxation": {"source": "a calculated one from the Alexandria database", "space_group": "Ibam", "cell": {"a": 7.732, "b": 16.552, "c": 7.553}, "sites": [["Ba", "4a", 0, 0, 0.25], ["Ba", "8j", 0.2127, 0.3106, 0], ["Sr", "4b", 0.5, 0, 0.25], ["Ge", "8j", 0.2337, 0.6167, 0]]}}, "values": {"formation_energy_eV_per_atom": -0.598, "energy_above_hull_meV_per_atom": 54, "cohesive_energy_eV_per_atom": 3.21, "band_gap_eV": 0.11, "gap_is_direct": true, "least_direct_gap_eV": 0.11, "density_g_per_cm3": 4.53, "volume_Å3_per_atom": 39.39, "magnetic_order": "none", "dimensions_of_bonding": 3, "is_polar": false, "nearest_neighbours_Å": {"Ba–Ge": 3.21, "Sr–Ge": 3.23}, "neighbours": {"Ba1": "4 Ge at 3.37 Å, 6 Ba (2 at 3.75 and 4 at 4.22 Å) and 2 Sr at 3.84 Å", "Ba2": "4 Ge (1 at 3.21, 1 at 3.67 and 2 at 3.94 Å), 2 Sr at 3.99 Å and 6 Ba (2 at 4.22, 2 at 4.28 and 2 at 4.33 Å) [1 more Ge at 4.37 Å]", "Sr": "4 Ge at 3.23 Å, 2 Sr at 3.75 Å and 6 Ba (2 at 3.84 and 4 at 3.99 Å)", "Ge": "6 Ba at 3.21 to 3.94 Å and 2 Sr at 3.23 Å [1 more Ba at 4.37 Å]"}, "lowest_mixture_of_other_formulas": [{"formula": "Ba2Ge", "space_group": "Pnma", "share_of_atoms": 0.5, "formation_energy_eV_per_atom": -0.64, "structure_is_from": "the Materials Project"}, {"formula": "BaSrGe", "space_group": "Pnma", "share_of_atoms": 0.5, "formation_energy_eV_per_atom": -0.663, "structure_is_by_analogy": true}], "energy_above_that_mixture_meV_per_atom": 54}, "notes_on_the_results": {"notes": ["With a gap as narrow as this crystal's, r²SCAN can put the wrong valley lowest, as it does in Ge.", "The formation energy is relative to bcc Ba, fcc Sr (ferromagnetic in r²SCAN, unlike the real metal; the moments lower it by about 8 meV per atom) and diamond Ge.", "No moments survive from a start with parallel spins.", "The band gap is direct, at Γ.", "In r²SCAN, a gap as narrow as this crystal's is often half the real one, or less."]}, "run_times": {"relaxation_and_ground_state": ["The learned potential PET-MAD, first guess at the structure, which DFT may not use (12 atoms): 18 s on 4 vCPUs (AMD EPYC).", "r²SCAN single point, 3 runs (12 atoms): from 12 s (32 k-points, light settings) to 21 s (3×3×3 k-mesh, spin-polarised) on 4 vCPUs (AMD EPYC), summing to 47 s.", "r²SCAN relaxation, 2 runs (12 atoms): 11 s (75 k-points, 2 steps) and 13 s (48 k-points, 6 steps) on 16 vCPUs (AMD EPYC).", "r²SCAN single point with band energies (12 atoms, 48 k-points, bands at 76 k-points): 16 s on 16 vCPUs (AMD EPYC).", "r²SCAN single point with band energies, 2 runs (12 atoms, 48 k-points, bands at 4 k-points): 12 to 19 s each on 4 vCPUs (AMD EPYC).", "Together these used 17 vCPU-minutes."]}}